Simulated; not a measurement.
{"material": "amorphous SiO₂/largely crystalline HfO₂ with an oxide layer of 75% B and 25% Ba", "family": "dipole layers between amorphous silica and largely crystalline hafnia", "design": {"dopant": "B", "codopant": "Ba", "share": 25}, "added_cations_1e14_per_cm2": {"B": 5.44, "Ba": 1.81}, "method": "Learned potentials made this structure. NEP89 quenched the two films, and PET-MAD relaxed them, and then, with every mass set to 25 u, melted the middle of the stack at 5000 K, held it at 3200 K for 4.5 ps, cooled it to 1400 K in 9 ps and then to 100 K, and relaxed it. r²SCAN at 500 eV (PAW, Γ point, dipole correction) then relaxed it for up to 12 steps, towards 0.12 eV/Å. Atoms tagged 0 stayed where the potentials put them, and those tagged 2 moved as one body. The undoped stacks' and crystalline oxides' values were calculated beforehand in the DFT code, with the same PAW files. A threshold shift is the vacuum step of a blank, which is the same stack with a layer of HfO₂, less this stack's.", "check_against_measurements": "This method missed its check: for six elements, differences between mean shifts were 0.32 V off, where 0.25 was allowed and predicting no change gives 0.44. That supports a large change's direction, and not its size. The other quantities are unchecked. No measured shift was compared for B. No measured shift was compared for Ba.", "limits": "There is no silicon channel, gate metal or fixed charge, and the layer was put at the interface by hand. The potentials have no explicit long-range electrostatics. PET-MAD's energies favour large dipoles more than r²SCAN's do, so it probably exaggerates differences between layers. The slab's free faces can set its gap. The melt's height is fixed by an assumed volume for each oxide, which the added thickness mostly repeats.", "note": "This is one small glass. Its step scatters from glass to glass by 0.6 to 1.2 V, depending on the layer, so only the mean of many is a prediction. A state's shares are as the DFT code divides it among the atoms, and another division would give other shares.", "zero_of_the_shifts": "The blank only adds HfO₂ to HfO₂, which should shift nothing, yet its vacuum step lies 0.26 ± 0.05 V from that of the stack with no layer, for an unknown cause. So the zero of these shifts is unsure by about that much, and those from the blank were mostly more negative than the measured ones.", "threshold_shift_of_all_cells_V": {"mean": -0.662, "standard_error": 0.083, "cells": 128, "mean_from_the_stack_with_no_layer": -0.397}, "r2SCAN": {"vacuum_step_hafnia_less_silica_eV": -3.976, "slab_gap_eV": 0.273, "highest_filled_state_shares": {"Si": 0.07, "O": 0.93, "Hf": 0.0, "B": 0.0, "Ba": 0.0}, "lowest_empty_state_shares": {"Si": 0.0, "O": 0.38, "Hf": 0.61, "B": 0.0, "Ba": 0.0}, "threshold_shift_V": 2.709, "largest_force_left_eV_per_angstrom": 0.094, "dopants": {"B": {"effective_coordination_number": 3.14, "oxygen_bond_angstrom": 1.385, "share_of_its_oxygens_on_Si": 0.38, "share_of_its_oxygens_on_Hf": 0.5}, "Ba": {"effective_coordination_number": 4.53, "oxygen_bond_angstrom": 2.676, "share_of_its_oxygens_on_Si": 0.67, "share_of_its_oxygens_on_Hf": 0.33}}, "Si_O_Si_bridges": 43, "oxygens_on_one_Si": 10, "O_O_bonds": 0}, "structure_from_the_learned_potentials": {"cell_angstrom": [10.5, 10.5, 29.0], "elements": "Si O Si O O O O O O Si O O Si O O O Si O O O Si O O O Si O O O O O Si O Si Si Si Si Si Si O O O O O Si Si O O O Si O O Si O Si Si O O Si O Si O O O O Si O O O O O Si O O O O Hf O O O O Hf O O Hf O Hf Hf O O O O O Hf O Hf O Hf O Hf Hf Hf O Hf O Hf O Hf O Hf O O Hf O O Hf O Hf O O O O O O Hf Hf Hf Hf O O O O Hf O O O O O O O O O Hf O O B B O O O O O O B B O B O O Ba O Ba O B", "tags": "1101011001111011100000001111101011110001110010010010100110011011100100011222211212221212111121121112121222112221121122111211122112222222111122121111111111111111111", "positions_angstrom": [[8.861, 5.579, 16.184], [10.443, 6.088, 16.012], [9.562, 9.841, 6.532], [10.091, 9.813, 11.689], [8.583, 8.67, 5.924], [8.034, 3.278, 12.76], [4.18, 2.109, 12.056], [3.155, 3.699, 8.088], [9.185, 4.072, 5.828], [1.037, 6.108, 12.193], [3.389, 0.182, 10.186], [1.453, 8.88, 9.971], [7.932, 8.243, 9.625], [2.905, 9.26, 7.82], [3.888, 8.141, 10.098], [7.754, 2.108, 10.339], [2.91, 9.284, 9.458], [1.441, 1.63, 7.523], [7.373, 2.01, 6.007], [2.531, 6.176, 7.537], [7.741, 3.559, 6.458], [5.068, 5.57, 7.817], [2.299, 7.861, 5.597], [6.284, 1.317, 8.278], [3.982, 0.54, 11.663], [1.327, 2.854, 9.818], [9.527, 8.257, 9.546], [5.144, 6.728, 11.867], [7.091, 8.552, 12.634], [8.574, 0.166, 7.549], [6.972, 9.987, 11.777], [7.752, 3.458, 8.114], [3.782, 6.779, 10.975], [6.737, 2.66, 9.154], [8.445, 2.061, 11.762], [7.435, 4.481, 13.615], [7.122, 0.737, 7.022], [2.515, 6.272, 5.92], [0.587, 4.054, 7.543], [5.572, 3.498, 9.788], [5.596, 6.544, 17.78], [3.501, 5.572, 9.948], [2.121, 0.061, 5.619], [1.067, 1.28, 5.954], [6.72, 7.05, 11.991], [4.037, 5.784, 5.443], [10.129, 0.573, 5.62], [0.098, 7.323, 11.726], [3.575, 5.255, 8.372], [0.416, 9.106, 7.044], [10.046, 2.244, 11.662], [7.108, 8.424, 6.623], [2.163, 9.08, 14.521], [5.492, 5.781, 6.257], [1.964, 9.177, 6.494], [7.375, 9.626, 10.268], [5.444, 10.41, 11.839], [1.657, 3.068, 8.259], [7.347, 8.009, 8.183], [0.837, 3.147, 11.316], [7.416, 7.007, 10.55], [6.373, 9.893, 6.464], [2.566, 6.619, 12.046], [0.608, 4.755, 11.437], [0.062, 8.662, 10.732], [0.985, 2.749, 5.245], [1.237, 5.369, 5.372], [7.898, 0.652, 12.49], [6.233, 7.219, 5.991], [6.572, 4.59, 5.931], [0.334, 4.105, 5.942], [7.403, 5.942, 12.951], [4.628, 5.741, 14.774], [2.285, 8.139, 21.934], [0.522, 3.206, 23.75], [4.034, 7.025, 22.221], [5.779, 5.619, 21.735], [0.812, 1.701, 20.069], [6.314, 9.273, 16.9], [7.538, 0.399, 23.686], [5.805, 0.426, 19.62], [4.03, 3.21, 23.748], [0.528, 0.396, 23.692], [4.027, 1.774, 22.223], [9.573, 1.271, 18.18], [0.534, 7.022, 22.228], [8.838, 5.119, 19.5], [7.526, 3.208, 23.745], [4.189, 4.217, 19.442], [9.276, 6.793, 18.427], [0.774, 9.538, 19.342], [4.142, 9.689, 18.982], [9.276, 4.358, 23.323], [8.787, 4.541, 17.433], [5.693, 5.599, 19.624], [2.272, 0.362, 21.738], [9.022, 0.026, 19.589], [3.957, 6.687, 20.151], [3.929, 6.14, 16.549], [2.276, 4.357, 23.323], [2.451, 0.122, 19.649], [5.778, 2.89, 21.928], [0.514, 7.688, 18.328], [4.026, 5.649, 23.689], [0.524, 1.772, 22.221], [4.04, 8.457, 23.749], [7.461, 7.904, 17.917], [0.804, 6.768, 20.105], [5.779, 4.359, 23.317], [7.533, 8.458, 23.747], [5.784, 8.142, 21.926], [4.527, 9.974, 16.859], [8.394, 4.588, 14.947], [9.277, 5.618, 21.742], [2.413, 5.442, 19.682], [3.934, 0.09, 15.055], [9.287, 9.61, 23.318], [9.287, 8.14, 21.934], [10.435, 3.951, 19.812], [2.346, 0.937, 17.752], [7.263, 9.489, 19.407], [0.538, 8.455, 23.755], [1.906, 3.443, 18.826], [3.727, 2.745, 18.142], [0.334, 0.138, 17.075], [7.529, 1.774, 22.217], [5.786, 9.607, 23.318], [7.368, 6.813, 19.943], [2.199, 6.403, 17.953], [5.781, 0.365, 21.735], [7.525, 5.651, 23.695], [7.534, 7.025, 22.222], [4.03, 0.399, 23.691], [2.275, 2.886, 21.938], [9.282, 0.365, 21.731], [2.27, 5.614, 21.739], [3.656, 4.025, 13.441], [5.304, 1.351, 17.779], [3.991, 1.548, 20.078], [3.559, 8.263, 16.386], [0.528, 5.647, 23.7], [2.285, 9.608, 23.323], [7.537, 1.413, 20.054], [9.276, 2.892, 21.929], [4.737, 4.575, 14.075], [0.821, 2.981, 19.533], [7.126, 4.211, 19.524], [1.961, 2.774, 12.418], [9.991, 0.697, 15.51], [9.334, 9.213, 17.84], [2.09, 6.825, 15.372], [1.186, 8.748, 16.637], [2.249, 8.284, 15.708], [0.898, 6.219, 15.028], [5.968, 3.941, 14.059], [3.086, 10.028, 14.121], [7.97, 6.926, 16.204], [0.622, 5.856, 13.766], [9.649, 9.125, 13.896], [3.04, 10.353, 12.803], [7.965, 2.246, 16.391], [3.825, 4.125, 16.794], [3.3, 2.975, 12.62]]}, "structure_after_r2SCAN": {"cell_angstrom": [10.5, 10.5, 29.0], "elements": "Si O Si O O O O O O Si O O Si O O O Si O O O Si O O O Si O O O O O Si O Si Si Si Si Si Si O O O O O Si Si O O O Si O O Si O Si Si O O Si O Si O O O O Si O O O O O Si O O O O Hf O O O O Hf O O Hf O Hf Hf O O O O O Hf O Hf O Hf O Hf Hf Hf O Hf O Hf O Hf O Hf O O Hf O O Hf O Hf O O O O O O Hf Hf Hf Hf O O O O Hf O O O O O O O O O Hf O O B B O O O O O O B B O B O O Ba O Ba O B", "tags": "1101011001111011100000001111101011110001110010010010100110011011100100011222211212221212111121121112121222112221121122111211122112222222111122121111111111111111111", "positions_angstrom": [[8.688, 5.447, 16.125], [10.244, 6.04, 15.973], [9.562, 9.841, 6.532], [10.138, 9.924, 11.576], [8.583, 8.67, 5.924], [7.857, 3.232, 12.683], [4.063, 2.059, 12.151], [3.155, 3.699, 8.088], [9.185, 4.072, 5.828], [0.956, 6.163, 12.128], [3.36, 0.192, 10.173], [1.467, 8.853, 9.929], [7.909, 8.248, 9.619], [2.905, 9.26, 7.82], [3.89, 8.158, 10.124], [7.82, 2.016, 10.248], [2.921, 9.285, 9.438], [1.441, 1.63, 7.523], [7.373, 2.01, 6.007], [2.531, 6.176, 7.537], [7.741, 3.559, 6.458], [5.068, 5.57, 7.817], [2.299, 7.861, 5.597], [6.284, 1.317, 8.278], [3.916, 0.518, 11.659], [1.296, 2.851, 9.82], [9.5, 8.305, 9.512], [5.095, 6.725, 11.888], [7.023, 8.559, 12.64], [8.574, 0.166, 7.549], [6.91, 9.994, 11.769], [7.752, 3.458, 8.114], [3.742, 6.784, 10.973], [6.712, 2.674, 9.158], [8.4, 2.043, 11.697], [7.334, 4.455, 13.532], [7.122, 0.737, 7.022], [2.515, 6.272, 5.92], [0.587, 4.054, 7.543], [5.606, 3.463, 9.888], [5.321, 6.436, 17.767], [3.474, 5.581, 9.952], [2.121, 0.061, 5.619], [1.067, 1.28, 5.954], [6.669, 7.058, 11.98], [4.037, 5.784, 5.443], [10.129, 0.573, 5.62], [0.059, 7.416, 11.683], [3.575, 5.255, 8.372], [0.416, 9.106, 7.044], [9.989, 2.329, 11.725], [7.108, 8.424, 6.623], [1.976, 9.058, 14.512], [5.492, 5.781, 6.257], [1.964, 9.177, 6.494], [7.32, 9.611, 10.278], [5.39, 10.427, 11.875], [1.657, 3.068, 8.259], [7.347, 8.009, 8.183], [0.771, 3.196, 11.285], [7.425, 7.018, 10.574], [6.373, 9.893, 6.464], [2.503, 6.633, 12.044], [0.548, 4.815, 11.367], [0.059, 8.732, 10.644], [0.985, 2.749, 5.245], [1.237, 5.369, 5.372], [7.874, 0.634, 12.476], [6.233, 7.219, 5.991], [6.572, 4.59, 5.931], [0.334, 4.105, 5.942], [7.341, 5.948, 12.959], [4.5, 5.722, 14.818], [1.955, 7.909, 21.871], [0.192, 2.976, 23.686], [3.704, 6.795, 22.158], [5.45, 5.389, 21.672], [0.487, 1.504, 19.999], [6.096, 9.126, 16.805], [7.208, 0.169, 23.623], [5.516, 0.272, 19.562], [3.7, 2.98, 23.685], [0.198, 0.167, 23.629], [3.698, 1.544, 22.16], [9.234, 1.108, 18.082], [0.204, 6.792, 22.165], [8.552, 4.936, 19.41], [7.196, 2.978, 23.682], [3.882, 4.032, 19.39], [8.958, 6.652, 18.408], [0.482, 9.358, 19.298], [3.879, 9.534, 18.922], [8.946, 4.128, 23.26], [8.641, 4.38, 17.357], [5.388, 5.414, 19.562], [1.942, 0.132, 21.675], [8.734, -0.145, 19.49], [3.628, 6.48, 20.1], [3.653, 6.058, 16.511], [1.946, 4.127, 23.26], [2.172, -0.063, 19.557], [5.448, 2.66, 21.865], [0.204, 7.53, 18.244], [3.696, 5.419, 23.626], [0.194, 1.542, 22.158], [3.71, 8.228, 23.686], [7.148, 7.723, 17.838], [0.479, 6.581, 20.039], [5.449, 4.129, 23.254], [7.204, 8.228, 23.684], [5.454, 7.912, 21.863], [4.333, 9.865, 16.786], [8.327, 4.478, 14.857], [8.947, 5.388, 21.679], [2.073, 5.252, 19.609], [3.823, -0.011, 14.989], [8.957, 9.38, 23.255], [8.958, 7.91, 21.871], [10.163, 3.781, 19.8], [2.061, 0.773, 17.684], [6.966, 9.33, 19.319], [0.209, 8.225, 23.692], [1.598, 3.245, 18.761], [3.427, 2.602, 18.05], [0.056, 0.013, 17.002], [7.199, 1.544, 22.154], [5.457, 9.377, 23.255], [7.061, 6.602, 19.933], [1.894, 6.252, 17.914], [5.451, 0.135, 21.672], [7.195, 5.421, 23.632], [7.204, 6.795, 22.159], [3.701, 0.169, 23.628], [1.945, 2.656, 21.874], [8.952, 0.135, 21.668], [1.94, 5.384, 21.676], [3.577, 4.044, 13.438], [5.026, 1.227, 17.733], [3.671, 1.369, 20.028], [3.298, 8.191, 16.402], [0.198, 5.417, 23.636], [1.955, 9.378, 23.26], [7.236, 1.231, 20.026], [8.946, 2.662, 21.866], [4.644, 4.582, 14.076], [0.515, 2.791, 19.481], [6.83, 4.043, 19.371], [1.872, 2.848, 12.416], [9.793, 0.619, 15.432], [9.068, 9.055, 17.762], [1.89, 6.765, 15.322], [0.919, 8.632, 16.58], [2.024, 8.226, 15.678], [0.683, 6.196, 14.963], [5.884, 3.97, 14.091], [2.952, 9.946, 14.062], [7.708, 6.725, 16.176], [0.413, 5.918, 13.688], [9.633, 9.115, 13.694], [2.949, 10.242, 12.745], [7.743, 2.12, 16.114], [3.506, 4.038, 16.764], [3.207, 2.983, 12.63]]}, "run_times": ["melt and quench of 2 cells with the learned potential PET-MAD, 64 runs (163 atoms): 2,264 to 5,945 s each on 4 vCPUs (AMD EPYC, Intel Xeon).", "r²SCAN relaxation, 128 runs (163 atoms): 100 to 1,123 s each on 16 vCPUs (AMD EPYC, Intel Xeon).", "HSE06 single point, 4 runs (163 atoms): 363 to 443 s each on 16 vCPUs (AMD EPYC)."]}